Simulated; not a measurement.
{"formula": "SrSb2F12", "space_group": "C2", "property": "spin–orbit splittings at the band edges", "method": {"name": "r²SCAN with spin–orbit coupling", "program": "dft", "known_error": "In our tests on 11 semiconductors with no atom heavier than tellurium, r²SCAN's split-off energies were typically 5% under the measured ones (in Carrier and Wei, arXiv:cond-mat/0403409), while its gaps are usually too narrow, and its spin splittings have had only one test against measurement (Sakano et al., arXiv:1205.3005)."}, "notes": ["The bands, and so the gap, were made self-consistent with spin–orbit coupling, with no atom moved.", "Coordinates of k are in the reciprocal axes of the conventional cell.", "The remaining notes are on the crystal's structure and ground state.", "The gap of a halide in r²SCAN+rVV10 is typically 25 to 35% too narrow, by our tests."], "caution": "The crystal's structure or ground state is in some doubt; see the notes after the results.", "structure": {"cell": {"a": 5.233, "b": 8.953, "c": 9.704, "beta": 100.85}, "sites": [["Sr", "2a", 0, 0, 0], ["Sb", "4c", 0.0968, 0.6645, 0.2809], ["F", "4c", 0.0723, 0.5156, 0.8521], ["F", "4c", 0.1104, 0.8017, 0.8509], ["F", "4c", 0.1663, 0.1791, 0.8513], ["F", "4c", 0.1815, 0.6529, 0.6251], ["F", "4c", 0.2004, 0.0131, 0.625], ["F", "4c", 0.2334, 0.325, 0.6215]], "relaxed_in": "r²SCAN+rVV10", "starting_structure": "a guess, made by putting other elements into another crystal's structure, and relaxing or resizing it with learned potentials"}, "values": {"r²SCAN_gap_without_the_coupling_eV": 5.82, "r²SCAN_gap_with_the_coupling_eV": 5.82, "valence_top_at": "near k = (0, 1, 0.04)", "conduction_bottom_at": "Γ", "valence_spin_splitting_meV": 0, "valence_spin_splitting_coefficient_α_eV_Å": "under 0.05", "conduction_spin_splitting_meV": 0, "conduction_spin_splitting_coefficient_α_eV_Å": "under 0.05"}, "ground_state": {"method": "r²SCAN+rVV10", "program": "dft", "energy_above_hull_meV_per_atom": 33, "magnetic_order": "none"}, "notes_on_the_results": {"notes": ["Without the coupling, neither edge is a threefold level that lies clear of the other bands, so no split-off energy is given.", "Spins at the valence edge: the band's two branches lie within 1 meV of each other. Near the zone-boundary point k = (0, 1, 0) they have no splitting that is linear in k, or one with a coefficient under 0.05 eV Å. The fit gives about 0.006, which is too small to be resolved here.", "Spins at the conduction edge: the band's two branches lie within 1 meV of each other. Near Γ they have no splitting that is linear in k, or one with a coefficient under 0.05 eV Å.", "The remaining notes are on the crystal's structure and ground state.", "The crystal's relaxation began in space group P1 with 15 atoms in the primitive cell, and ended within 0.03 Å of the higher symmetry of space group C2.", "The crystal lies 33 meV per atom above another structure of this formula, one built by analogy with a form of AgSb₂F₁₂, in space group P-1."]}, "run_times": {"this_property": ["r²SCAN single point (15 atoms, 60 k-points): 25 s on 4 vCPUs (AMD EPYC).", "r²SCAN single point (15 atoms, 196 k-points): 14 s on 16 vCPUs (AMD EPYC).", "r²SCAN single point with band energies (15 atoms, 60 k-points, bands at 133 k-points): 18 s on 16 vCPUs (AMD EPYC).", "r²SCAN single point with band energies (15 atoms, 60 k-points, bands at 14 k-points): 24 s on 4 vCPUs (AMD EPYC).", "r²SCAN+SOC single point with band energies (15 atoms, 60 k-points, with a search for the band edges over many further k-points): 50 s on 16 vCPUs (AMD EPYC).", "Together these used 25 vCPU-minutes."]}}